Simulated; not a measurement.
{"formula": "PbSnTe2", "space_group": "R3m", "property": "point defect", "of": {"defect": "interstitial Te"}, "method": {"name": "r²SCAN+rVV10 supercell at one k-point, searched from several starting structures in PBEsol, corrected for its size, and set against HSE06's band edges", "program": "VASP 6.6.1, with our DFT code for the band edges and the permittivity, and pydefect 0.10.1 for the correction", "known_error": "This sort of defect wasn't checked systematically, but donors' levels deeper than 0.1 eV were 0.4 eV from measured ones on average, and anion vacancies' 0.6 eV; formation energies were 0.5 eV off for Schottky and Frenkel pairs, nearly all in halides, and a like calculation of neutral oxygen vacancies was 0.8 eV off."}, "notes": ["Charges from 0 to −2 were calculated, in a supercell of 48 atoms whose images lie 12.2 Å apart. There, at one mean-value k-point, away from Γ, VASP relaxed nine defect structures with PBEsol, and then, with r²SCAN+rVV10, the best at each charge that the defect held. A relaxation stops, often at its first step in the second functional, once it is predicted to gain under 4 meV more in the first or 8 meV in the second, and that gain is counted. One that runs out of steps may have up to 50 meV left. The size correction (after Kumagai and Oba) uses a static permittivity of 37 to 45 by axis.", "Only its likeliest places were calculated, so a lower one may have been missed. Only the nearest neighbours are listed, so longer bonds may be left out.", "The remaining notes are on the crystal's structure and ground state.", "Without spin–orbit coupling, the gap in r²SCAN+rVV10 of a compound of Pb, Bi or Po can be far wider than the real one, as it is in PbTe and Bi₂Te₃.", "With spin–orbit coupling a gap in r²SCAN+rVV10 is usually too narrow, so it needn't be nearer the real one than the gap without."], "caution": "Some of these results are doubtful; see the notes after them.", "values": {"host_band_gap_eV": 0.53, "stable_charges": [0], "further_charges_may_be_stable": true, "transition_levels": [], "formation_energy_with_fermi_level_at_valence_band_top_eV": {"0": 0.9, "-2": 2.06}, "formation_energy_with_fermi_level_in_mid_gap_eV": 0.9, "growth_for_these_energies": {"favours_the_defect": "most", "chemical_potentials_from_elements_at_0_K_eV": {"Te": -0.07}, "in_equilibrium_with": ["the phases into which the crystal would decompose, in its place", "solid SnTe from the Materials Project", "solid Sn₄Te₅ (structure by analogy)"]}, "opposite_growth": {"chemical_potentials_from_elements_at_0_K_eV": {"Te": -0.57}, "in_equilibrium_with": ["the phases into which the crystal would decompose, in its place", "elemental Sn", "solid SnTe from the Materials Project"], "adds_to_formation_energy_eV": 0.5}}, "structure": {"cell": {"a": 4.42, "c": 24.235}, "sites": [["Pb", "3a", 0, 0, 0], ["Sn", "3a", 0, 0, 0.172], ["Te", "3a", 0, 0, 0.5937], ["Te", "3a", 0, 0, 0.7713]], "relaxed_in": "r²SCAN+rVV10", "starting_structure": "a calculated one from the Alexandria database"}, "ground_state": {"method": "r²SCAN+rVV10", "program": "our DFT code", "energy_above_hull_meV_per_atom": 58, "magnetic_order": "none"}, "notes_on_the_results": {"notes": ["Aligned by the mean electrostatic potential, HSE06's valence-band top lies 0.09 eV below r²SCAN+rVV10's, and its conduction-band bottom 0.10 eV above r²SCAN+rVV10's, whose gap is 0.34 eV with the supercell's settings. Spin–orbit coupling is left out, and may narrow that gap by up to about 1 eV. Unless it is said below, a deep level stays put while those edges move, so its depth changes by that edge's shift.", "The defect is neutral at every Fermi level, with no level in the gap. No negative state was found to be stable in the gap (though the crossing (0/−2) lies only 0.05 eV inside the conduction band).", "At a charge of 0, it has 2 Te at 2.80 to 3.25 Å, 2 Sn at 2.98 to 3.39 Å and 1 Pb at 3.05 Å, and one Te atom has moved 1.5 Å away from it.", "At a charge of −2 it or the atoms near it can rearrange, but the best such structure that was found misses being stable by 0.11 eV where it comes nearest: it has 3 Pb at 2.98 to 3.04 Å, 3 Te at 3.37 to 3.43 Å and 1 Sn at 3.48 Å, and 2 Pb atoms have moved 1.2 Å off their sites.", "These energies put the crystal 58 meV per atom above its competing phases of other formulas, so it is taken as level with them, which narrows the chemical potentials' range or fixes them. From its element at 0 K, whatever else that would form, it costs 0.07 eV less.", "No run was made at a positive charge, since the search stops where PBEsol shows no level of the defect's own for more holes, so such a state isn't ruled out. Not every starting structure settled in the search for a distortion that traps a hole at a charge of −2, so a lower state at a charge of −1 may have been missed.", "No growth is in equilibrium with so unstable a crystal. Its own atoms' chemical potentials are on average 0.06 eV higher than those that are used, and one element's may be many times that, which would shift the formation energies, but not the levels.", "The remaining notes are on the crystal's structure and ground state.", "Another structure of this formula, one from the Materials Project in space group R-3m, lies 53 meV per atom below the crystal."]}, "run_times": {"this_property": ["Our DFT code, r²SCAN single point, 2 runs (4 atoms): 5 s (75 k-points) and 8 s (338 k-points) on 4 vCPUs (AMD EPYC).", "Our DFT code, r²SCAN single point with band energies, 5 runs (4 atoms, 196 k-points): from 5 s (bands at 4 k-points) to 13 s (bands at 99 k-points) on 4 vCPUs (AMD EPYC), summing to 41 s.", "Our DFT code, HSE06 single point with band energies (4 atoms, 108 k-points, bands at 9 k-points): 86 s on 16 vCPUs (AMD EPYC).", "Our DFT code, r²SCAN DFPT Γ-point phonons, permittivity and Born charges with their ground state (4 atoms, 196 k-points, 784-point k-mesh for the density and further k-points of its own for the field's response): 44 s on 16 vCPUs (AMD EPYC).", "pydefect, finite-size charge corrections, 5 runs: 2 to 4 s each on 4 vCPUs (AMD EPYC), summing to 13 s.", "Its runs, timed or not, include those on the perfect crystal, and any on an element, but not those behind its hull of competing phases."]}}